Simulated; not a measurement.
{"formula": "Mn5Ti(PO4)6", "space_group": "P1", "property": "electric field gradients and quadrupole couplings", "method": {"name": "r²SCAN+U (U = 1.7 eV on Mn and 1.4 eV on Ti)", "program": "dft", "known_error": "In our tests on 74 crystals, none a known magnet or with a U, 83 quadrupole couplings lay typically 10% from the measured ones, but small ones can be far off, and in four salts with nearly degenerate d orbitals Fe's Mössbauer splittings were mostly 1.6 to 3 times too large."}, "notes": ["The gradients are for atoms at rest. Vzz is the tensor's principal value of largest size. A coupling is the size of eQVzz/h, for the isotope's tabulated quadrupole moment Q (Stone, IAEA, INDC(NDS)-0833, 2021). A site's number counts its element's sites in the structure's order.", "The gradients are those of the magnetic state, whose order, uneven filling of the orbitals or slight distortion can give a site a gradient or an asymmetry that the structure's symmetry forbids. Where it makes a site's atoms differ, the largest is given. An NQR line leaves out the hyperfine field of that order, which would split it.", "The remaining notes are on the crystal's structure and ground state.", "In our tests on oxides of divalent Mn or Ni, the gap in r²SCAN with a U was mostly too narrow, by up to 1.8 eV.", "r²SCAN+U can choose the wrong magnetic order, or give one to a crystal that really has none.", "With a U, an order of the d orbitals can distort a crystal far more than it really does."], "caution": "Some of these results are doubtful; see the notes after them.", "structure": {"cell": {"a": 8.373, "b": 8.446, "c": 8.545, "alpha": 119.58, "beta": 118.69, "gamma": 90}, "sites": [["Mn", "1a", 0, 0, 0], ["Mn", "1a", 0.0652, 0.3504, 0.7041], ["Mn", "1a", 0.4298, 0.1433, 0.2924], ["Mn", "1a", 0.4994, 0.4967, 0.994], ["Mn", "1a", 0.5687, 0.8532, 0.7124], ["Ti", "1a", 0.9336, 0.6379, 0.2864], ["P", "1a", 0.241, 0.7403, 0.78], ["P", "1a", 0.2524, 0.0391, 0.5031], ["P", "1a", 0.267, 0.4626, 0.2202], ["P", "1a", 0.7413, 0.2386, 0.1962], ["P", "1a", 0.7455, 0.9572, 0.4983], ["P", "1a", 0.7487, 0.5419, 0.7929], ["O", "1a", 0.0711, 0.667, 0.5518], ["O", "1a", 0.0732, 0.8801, 0.3917], ["O", "1a", 0.0784, 0.5039, 0.1877], ["O", "1a", 0.2073, 0.8984, 0.9403], ["O", "1a", 0.2361, 0.0475, 0.32], ["O", "1a", 0.2424, 0.268, 0.1962], ["O", "1a", 0.2584, 0.5739, 0.811], ["O", "1a", 0.2614, 0.2327, 0.6757], ["O", "1a", 0.2918, 0.4455, 0.0486], ["O", "1a", 0.4306, 0.8069, 0.8115], ["O", "1a", 0.4346, 0.0013, 0.6258], ["O", "1a", 0.4389, 0.6224, 0.4413], ["O", "1a", 0.5571, 0.1875, 0.1779], ["O", "1a", 0.5636, 0.9874, 0.3662], ["O", "1a", 0.5684, 0.3861, 0.5947], ["O", "1a", 0.7346, 0.4059, 0.1647], ["O", "1a", 0.7429, 0.7611, 0.3341], ["O", "1a", 0.7478, 0.577, 0.9894], ["O", "1a", 0.7499, 0.0717, 0.007], ["O", "1a", 0.7535, 0.94, 0.6754], ["O", "1a", 0.76, 0.7385, 0.8157], ["O", "1a", 0.9229, 0.2851, 0.3974], ["O", "1a", 0.9279, 0.1181, 0.6262], ["O", "1a", 0.9342, 0.5078, 0.813]], "relaxed_in": "r²SCAN+U (U = 1.7 eV on Mn and 1.4 eV on Ti)", "starting_structure": "a calculated one from the Materials Project"}, "values": {"sites": {"Mn1": {"Vzz_1e21_V_per_m2": -5.01, "asymmetry": 0.75, "Vzz_axis": "at 27° to its shortest bond (to O)", "isotope": "55Mn", "quadrupole_coupling_size_MHz": 40.0, "highest_NQR_line_MHz": 11.0}, "Mn2": {"Vzz_1e21_V_per_m2": -7.19, "asymmetry": 0.12, "Vzz_axis": "towards a neighbouring O", "isotope": "55Mn", "quadrupole_coupling_size_MHz": 57.4, "highest_NQR_line_MHz": 17.2}, "Mn3": {"Vzz_1e21_V_per_m2": -7.8, "asymmetry": 0.33, "Vzz_axis": "towards a neighbouring O", "isotope": "55Mn", "quadrupole_coupling_size_MHz": 62.2, "highest_NQR_line_MHz": 18.3}, "Mn4": {"Vzz_1e21_V_per_m2": -4.9, "asymmetry": 0.85, "Vzz_axis": "at 26° to its shortest bond (to O)", "isotope": "55Mn", "quadrupole_coupling_size_MHz": 39.1, "highest_NQR_line_MHz": 10.6}, "Mn5": {"Vzz_1e21_V_per_m2": 1.02, "asymmetry": 0.53, "Vzz_axis": "at 47° to its shortest bond (to O)", "isotope": "55Mn", "quadrupole_coupling_size_MHz": 8.11, "highest_NQR_line_MHz": 2.32}, "Ti": {"Vzz_1e21_V_per_m2": 0.53, "asymmetry": 0.56, "isotope": "49Ti", "quadrupole_coupling_size_MHz": 3.14, "highest_NQR_line_MHz": 0.65}, "P1": {"Vzz_1e21_V_per_m2": -2.07, "asymmetry": 0.68}, "P2": {"Vzz_1e21_V_per_m2": 1.18, "asymmetry": 0.14}, "P3": {"Vzz_1e21_V_per_m2": -2.02, "asymmetry": 0.76}, "P4": {"Vzz_1e21_V_per_m2": -2.4, "asymmetry": 0.94}, "P5": {"Vzz_1e21_V_per_m2": 1.23, "asymmetry": 0.05}, "P6": {"Vzz_1e21_V_per_m2": -2.64, "asymmetry": 0.68}, "O1": {"Vzz_1e21_V_per_m2": 9.54, "asymmetry": 0.1, "isotope": "17O", "quadrupole_coupling_size_MHz": 5.9, "highest_NQR_line_MHz": 1.77}, "O2": {"Vzz_1e21_V_per_m2": 9.63, "asymmetry": 0.09, "isotope": "17O", "quadrupole_coupling_size_MHz": 5.96, "highest_NQR_line_MHz": 1.78}, "O3": {"Vzz_1e21_V_per_m2": 9.45, "asymmetry": 0.16, "isotope": "17O", "quadrupole_coupling_size_MHz": 5.85, "highest_NQR_line_MHz": 1.75}, "O4": {"Vzz_1e21_V_per_m2": 9.67, "asymmetry": 0.44, "isotope": "17O", "quadrupole_coupling_size_MHz": 5.99, "highest_NQR_line_MHz": 1.73}, "O5": {"Vzz_1e21_V_per_m2": 9.79, "asymmetry": 0.83, "isotope": "17O", "quadrupole_coupling_size_MHz": 6.06, "highest_NQR_line_MHz": 1.65}, "O6": {"Vzz_1e21_V_per_m2": 9.83, "asymmetry": 0.91, "isotope": "17O", "quadrupole_coupling_size_MHz": 6.08, "highest_NQR_line_MHz": 1.63}, "O7": {"Vzz_1e21_V_per_m2": 9.57, "asymmetry": 0.98, "isotope": "17O", "quadrupole_coupling_size_MHz": 5.92, "highest_NQR_line_MHz": 1.57}, "O8": {"Vzz_1e21_V_per_m2": 9.68, "asymmetry": 0.89, "isotope": "17O", "quadrupole_coupling_size_MHz": 5.99, "highest_NQR_line_MHz": 1.61}, "O9": {"Vzz_1e21_V_per_m2": 9.23, "asymmetry": 0.54, "isotope": "17O", "quadrupole_coupling_size_MHz": 5.72, "highest_NQR_line_MHz": 1.63}, "O10": {"Vzz_1e21_V_per_m2": 12.4, "asymmetry": 0.28, "isotope": "17O", "quadrupole_coupling_size_MHz": 7.65, "highest_NQR_line_MHz": 2.26}, "O11": {"Vzz_1e21_V_per_m2": 12.4, "asymmetry": 0.24, "isotope": "17O", "quadrupole_coupling_size_MHz": 7.65, "highest_NQR_line_MHz": 2.27}, "O12": {"Vzz_1e21_V_per_m2": 12.7, "asymmetry": 0.2, "isotope": "17O", "quadrupole_coupling_size_MHz": 7.86, "highest_NQR_line_MHz": 2.34}, "O13": {"Vzz_1e21_V_per_m2": 10.9, "asymmetry": 0.22, "isotope": "17O", "quadrupole_coupling_size_MHz": 6.75, "highest_NQR_line_MHz": 2.01}, "O14": {"Vzz_1e21_V_per_m2": 11.2, "asymmetry": 0.21, "isotope": "17O", "quadrupole_coupling_size_MHz": 6.94, "highest_NQR_line_MHz": 2.06}, "O15": {"Vzz_1e21_V_per_m2": 9.07, "asymmetry": 0.14, "isotope": "17O", "quadrupole_coupling_size_MHz": 5.62, "highest_NQR_line_MHz": 1.68}, "O16": {"Vzz_1e21_V_per_m2": 9.33, "asymmetry": 0.57, "isotope": "17O", "quadrupole_coupling_size_MHz": 5.78, "highest_NQR_line_MHz": 1.64}, "O17": {"Vzz_1e21_V_per_m2": 9.58, "asymmetry": 0.53, "isotope": "17O", "quadrupole_coupling_size_MHz": 5.93, "highest_NQR_line_MHz": 1.7}, "O18": {"Vzz_1e21_V_per_m2": 9.34, "asymmetry": 0.59, "isotope": "17O", "quadrupole_coupling_size_MHz": 5.78, "highest_NQR_line_MHz": 1.64}, "O19": {"Vzz_1e21_V_per_m2": -10.7, "asymmetry": 0.9, "isotope": "17O", "quadrupole_coupling_size_MHz": 6.63, "highest_NQR_line_MHz": 1.78}, "O20": {"Vzz_1e21_V_per_m2": -10.4, "asymmetry": 1.0, "isotope": "17O", "quadrupole_coupling_size_MHz": 6.47, "highest_NQR_line_MHz": 1.71}, "O21": {"Vzz_1e21_V_per_m2": -10.6, "asymmetry": 0.9, "isotope": "17O", "quadrupole_coupling_size_MHz": 6.55, "highest_NQR_line_MHz": 1.76}, "O22": {"Vzz_1e21_V_per_m2": 9.27, "asymmetry": 0.25, "isotope": "17O", "quadrupole_coupling_size_MHz": 5.74, "highest_NQR_line_MHz": 1.7}, "O23": {"Vzz_1e21_V_per_m2": 11.3, "asymmetry": 0.21, "isotope": "17O", "quadrupole_coupling_size_MHz": 6.97, "highest_NQR_line_MHz": 2.07}, "O24": {"Vzz_1e21_V_per_m2": 11.1, "asymmetry": 0.2, "isotope": "17O", "quadrupole_coupling_size_MHz": 6.88, "highest_NQR_line_MHz": 2.05}}}, "ground_state": {"method": "r²SCAN+U", "program": "dft", "energy_above_hull_meV_per_atom": 37, "magnetic_order": "ferrimagnetic"}, "notes_on_the_results": {"notes": ["By Löwdin's projections, Mn1's d orbitals hold 5.16 electrons, and dxy + dx²−y² − (dxz + dyz)/2 − dz² is −0.02, with z along the axis of Vzz; Mn2's d orbitals hold 4.92 electrons, and dxy + dx²−y² − (dxz + dyz)/2 − dz² is −0.47, with z along the axis of Vzz; Mn3's d orbitals hold 4.93 electrons, and dxy + dx²−y² − (dxz + dyz)/2 − dz² is −0.49, with z along the axis of Vzz. These counts move charge from anions to cations, so they compare only between sites with like neighbours, and to about 0.03 electron. A positive imbalance makes Vzz more positive, but uneven p orbitals, which aren't counted, often outweigh it.", "Where the asymmetry is near 1, Vzz's sign and axis say little.", "The remaining notes are on the crystal's structure and ground state.", "The crystal's relaxation began in space group R3 with 36 atoms in the primitive cell, and didn't keep that symmetry.", "The electrons with a U may settle in several states, and this is the lowest that a search found in this cell."]}, "run_times": {"this_property": ["r²SCAN+U single point with electric field gradients (36 atoms, 144 k-points, spin-polarised): 3.6 min on 16 vCPUs (AMD EPYC).", "r²SCAN+U single point (36 atoms, 144 k-points, spin-polarised): 4.2 min on 16 vCPUs (AMD EPYC).", "Together these used 2.1 vCPU-hours."]}}